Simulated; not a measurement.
{"material": "VPd₂ on 3C-SiC(110)", "family": "contacts to silicon carbide", "design": {"semiconductor": "3C-SiC", "face": "(110)", "contact": "VPd2"}, "name": "VPd₂ on 3C-SiC(110)", "semiconductor": "3C-SiC", "semiconductor_face": "(110)", "contact": "VPd2", "contact_structure": "relaxed from COD 1523676", "contact_space_group": "Immm", "spin": "none, so any magnetic order is left out", "terminating_element": null, "segregated_element": null, "method": "Periodic cells of alternating semiconductor and contact, each with two interfaces and its own orientation of the contact, which takes the strain. The learned potential PET-MAD chose each cell's endings and arrangement. Our DFT code then relaxed all but the semiconductor's middle in r²SCAN (PAW, 480 eV). A barrier joins r²SCAN's Fermi level to the bulk's HSE06 band edges through the electrostatic potential in that middle, with spin–orbit coupling in the valence edge. It and the interface energy are means of the cell's two interfaces. The interface energy is against the bulk semiconductor and the strained contact, whose strain energy is the learned potential's, at the chemical potentials given, which are in the middle of any range that is left free, and against the pure element for any added atoms. That with no reservoir has each cell at the potentials that favour it least, of those that the two crystals allow. A relaxation has settled once its forces are under 0.12 eV/Å and the next step promises under 0.03 eV, or once they are under 0.35 eV/Å and two steps have gained under 0.03 eV.", "check_against_measurements": {"summary": "This method failed its comparison with measurements on such contacts. Against 8 published barriers of cleanly laid or reacted contacts on bare 6H-SiC, it was 0.39 eV off (root mean square), and 0.18 eV too high on average. Seven more, on oxygen-covered 3C-SiC, were 0.71 eV too low. Over all 15, the difference between two contacts was 0.51 eV off, which is worse than the 0.41 eV of predicting none, and had the right sign in only 12 of 23 pairs that differ by 0.2 eV or more. Most compounds, and interface energies, are unchecked. The calculated gaps are 0.11 to 0.14 eV under the measured ones in Hara's thesis (Kyoto University). So these values are this method's, and aren't known to be a real contact's.", "properties": {}}, "notes": ["with one cell, the barrier is that of the arrangement found, and another search could give a different one", "every interface is clean and at 0 K; the search lets the outer 3 to 4 Å of each crystal mix, which for a reactive metal can take up most or all of the contact, as that may be only 11 Å thick", "the search is short and can miss the lowest arrangement, and the barriers have no image lowering or band bending", "the k-mesh is shifted to leave out the zone's centre, so states at a band's very edge aren't sampled; a negative barrier means that the Fermi level lies in the band, and its size is rough", "VASP supplied the band edges' small steps from the k-mesh to the true extrema, and the spin–orbit shift"], "electron_barrier_eV": 0.58, "hole_barrier_eV": 1.64, "hse06_band_gap_eV": 2.22, "interface_energy_J_per_m2": 1.36, "interface_energy_with_no_reservoir_J_per_m2": 2.12, "values_are": "means over the cells", "cells_without_a_result": 0, "barrier_standard_error_eV": 0.27, "barrier_standard_error_is": "from the 0.27 eV by which such a contact's cells usually scatter", "chemical_potentials_against_the_elements_eV": {"Si": -0.36, "C": -0.36, "V": -0.42, "Pd": -0.21}, "cells": [{"contact_face": "(001)", "contact_strains_percent": [-0.0, -1.9], "area_angstrom2": 40.2, "formula": "C32Pd32Si38V12", "electron_barrier_eV": 0.58, "hole_barrier_eV": 1.64, "interface_energy_J_per_m2": 1.36, "rough_electron_barriers_at_the_semiconductors_upper_and_lower_faces_from_the_field_in_its_middle_eV": [0.66, 0.51], "k_mesh": [6, 4, 1], "largest_force_eV_per_angstrom": 0.088, "relaxation_settled": true, "thickest_mixed_layer_angstrom": 1.5, "contact_atoms": 44, "contact_atoms_over_3.6_angstrom_from_the_semiconductors": 25, "structure_from_the_learned_potential": {"lattice_angstrom": [[3.079, 4.354, 0.0], [-6.157, 4.354, 0.0], [2.473, -2.283, 34.587]], "species": ["V", "V", "V", "V", "Pd", "Pd", "Pd", "Pd", "Pd", "Pd", "Si", "Pd", "Pd", "Si", "Si", "Si", "C", "C", "Si", "Si", "C", "C", "Si", "Si", "C", "Si", "C", "Si", "C", "Si", "C", "Si", "C", "Si", "C", "Si", "C", "Si", "C", "Si", "C", "Si", "C", "Si", "C", "Si", "C", "Si", "C", "Si", "C", "Si", "C", "Si", "C", "Si", "C", "Si", "C", "Si", "C", "Si", "C", "Si", "C", "Si", "C", "Si", "C", "Si", "C", "C", "Si", "C", "Si", "Si", "C", "C", "Si", "Si", "Si", "Pd", "Pd", "Pd", "Pd", "Si", "Pd", "Pd", "Pd", "Pd", "V", "V", "V", "V", "Pd", "Pd", "Pd", "Pd", "Pd", "Pd", "Pd", "Pd", "V", "V", "V", "V", "Pd", "Pd", "Pd", "Pd", "Pd", "Pd", "Pd", "Pd"], "cartesian_positions_angstrom": [[-4.494, 6.099, -13.278], [-1.334, 4.067, -13.251], [0.082, 6.059, -13.24], [-5.889, 4.118, -13.134], [-3.451, 3.792, -11.893], [1.127, 3.906, -11.74], [-2.396, 6.313, -11.716], [-0.981, 2.148, -11.683], [-4.86, 5.654, -10.635], [-0.162, 5.843, -10.241], [-3.112, 8.163, -10.265], [-2.958, 4.076, -9.221], [-0.032, 3.382, -9.188], [-1.729, 6.186, -8.583], [-1.761, 2.081, -8.548], [-4.474, 6.337, -8.461], [-3.035, 7.546, -8.458], [1.525, 5.424, -6.966], [-3.077, 8.682, -6.96], [-0.012, 4.324, -6.965], [-4.635, 5.412, -6.864], [-1.511, 5.458, -6.862], [-3.053, 4.391, -6.893], [-1.536, 6.548, -5.371], [-3.067, 3.257, -5.398], [-4.622, 6.533, -5.369], [-3.088, 7.622, -5.398], [-1.537, 2.163, -5.405], [-0.002, 3.255, -5.406], [-3.079, 4.354, -3.848], [-1.539, 5.442, -3.848], [-6.157, 4.354, -3.848], [-4.618, 5.442, -3.848], [0.0, 4.354, -3.848], [-1.539, 1.088, -3.848], [-1.539, 6.531, -2.309], [-3.079, 3.265, -2.309], [-4.618, 6.531, -2.309], [-3.079, 7.619, -2.309], [-1.539, 2.177, -2.309], [0.0, 3.265, -2.309], [-3.079, 4.354, -0.77], [-1.539, 5.442, -0.77], [-6.157, 4.354, -0.77], [-4.618, 5.442, -0.77], [0.0, 4.354, -0.77], [-1.539, 1.088, -0.77], [-1.539, 6.531, 0.77], [-3.079, 3.265, 0.77], [-4.618, 6.531, 0.77], [-3.079, 7.619, 0.77], [-1.539, 2.177, 0.77], [0.0, 3.265, 0.77], [-3.079, 4.354, 2.309], [-1.539, 5.442, 2.309], [-6.157, 4.354, 2.309], [-4.618, 5.442, 2.309], [0.0, 4.354, 2.309], [-1.539, 1.088, 2.309], [-1.539, 6.531, 3.848], [-3.079, 3.265, 3.848], [-4.618, 6.531, 3.848], [-3.079, 7.619, 3.848], [-1.539, 2.177, 3.848], [0.0, 3.265, 3.848], [-3.072, 4.371, 5.366], [-1.525, 5.445, 5.408], [-6.156, 4.358, 5.372], [-4.621, 5.441, 5.364], [-0.008, 4.335, 5.432], [-1.549, 1.068, 5.405], [-3.091, 7.588, 6.869], [-1.51, 6.572, 6.925], [-3.043, 3.299, 6.887], [1.535, 2.153, 6.914], [-1.562, 2.139, 6.959], [-0.022, 3.217, 6.972], [-4.568, 5.388, 8.365], [-5.948, 4.196, 8.435], [-3.051, 4.39, 8.441], [-0.15, 3.842, 8.793], [-1.606, 1.15, 9.178], [-1.342, 5.982, 9.192], [0.956, 1.995, 10.126], [-2.084, 3.527, 10.313], [2.592, 3.624, 10.637], [-4.418, 3.919, 11.684], [0.233, 4.016, 11.721], [-2.679, 5.938, 11.717], [-1.104, 1.623, 11.879], [-0.422, 6.142, 13.138], [1.134, 1.77, 13.118], [-2.011, 3.807, 13.153], [2.62, 3.828, 13.22], [0.313, 3.911, 14.441], [-2.723, 6.05, 14.447], [-1.193, 1.71, 14.509], [-4.297, 3.913, 14.446], [1.112, 1.728, 15.925], [-1.976, 3.893, 15.928], [2.646, 3.886, 15.936], [-0.436, 6.08, 15.923], [-4.296, 3.902, 17.26], [-1.196, 1.706, 17.269], [-2.736, 6.062, 17.26], [0.323, 3.902, 17.267], [1.12, 1.72, 18.612], [-1.989, 3.896, 18.59], [2.647, 3.878, 18.609], [-0.443, 6.087, 18.606], [-4.315, 3.912, 20.123], [-1.188, 1.704, 20.033], [-2.7, 6.041, 20.112], [0.296, 3.927, 20.094]]}, "structure_relaxed_in_r2scan": {"lattice_angstrom": [[3.079, 4.354, 0.0], [-6.157, 4.354, 0.0], [2.465, -2.305, 34.607]], "species": ["V", "V", "V", "V", "Pd", "Pd", "Pd", "Pd", "Pd", "Pd", "Si", "Pd", "Pd", "Si", "Si", "Si", "C", "C", "Si", "Si", "C", "C", "Si", "Si", "C", "Si", "C", "Si", "C", "Si", "C", "Si", "C", "Si", "C", "Si", "C", "Si", "C", "Si", "C", "Si", "C", "Si", "C", "Si", "C", "Si", "C", "Si", "C", "Si", "C", "Si", "C", "Si", "C", "Si", "C", "Si", "C", "Si", "C", "Si", "C", "Si", "C", "Si", "C", "Si", "C", "C", "Si", "C", "Si", "Si", "C", "C", "Si", "Si", "Si", "Pd", "Pd", "Pd", "Pd", "Si", "Pd", "Pd", "Pd", "Pd", "V", "V", "V", "V", "Pd", "Pd", "Pd", "Pd", "Pd", "Pd", "Pd", "Pd", "V", "V", "V", "V", "Pd", "Pd", "Pd", "Pd", "Pd", "Pd", "Pd", "Pd"], "cartesian_positions_angstrom": [[-4.502, 6.12, -13.266], [-1.301, 4.099, -13.236], [0.079, 6.075, -13.216], [-5.842, 4.16, -13.116], [-3.438, 3.81, -11.902], [1.172, 3.9, -11.726], [-2.392, 6.344, -11.714], [-0.975, 2.129, -11.705], [-4.862, 5.661, -10.638], [-0.168, 5.84, -10.253], [-3.077, 8.15, -10.253], [-2.962, 4.06, -9.247], [-0.03, 3.384, -9.175], [-1.774, 6.132, -8.595], [-1.76, 2.075, -8.55], [-4.481, 6.324, -8.453], [-3.043, 7.537, -8.45], [1.525, 5.425, -6.964], [-3.077, 8.678, -6.953], [-0.018, 4.331, -6.956], [-4.642, 5.412, -6.853], [-1.516, 5.454, -6.857], [-3.062, 4.383, -6.909], [-1.536, 6.547, -5.373], [-3.069, 3.257, -5.395], [-4.63, 6.533, -5.368], [-3.092, 7.619, -5.389], [-1.538, 2.165, -5.402], [-0.005, 3.257, -5.398], [-3.079, 4.354, -3.848], [-1.539, 5.442, -3.848], [-6.157, 4.354, -3.848], [-4.618, 5.442, -3.848], [0.0, 4.354, -3.848], [-1.539, 1.088, -3.848], [-1.539, 6.531, -2.309], [-3.079, 3.265, -2.309], [-4.618, 6.531, -2.309], [-3.079, 7.619, -2.309], [-1.539, 2.177, -2.309], [0.0, 3.265, -2.309], [-3.079, 4.354, -0.77], [-1.539, 5.442, -0.77], [-6.157, 4.354, -0.77], [-4.618, 5.442, -0.77], [0.0, 4.354, -0.77], [-1.539, 1.088, -0.77], [-1.539, 6.531, 0.77], [-3.079, 3.265, 0.77], [-4.618, 6.531, 0.77], [-3.079, 7.619, 0.77], [-1.539, 2.177, 0.77], [0.0, 3.265, 0.77], [-3.079, 4.354, 2.309], [-1.539, 5.442, 2.309], [-6.157, 4.354, 2.309], [-4.618, 5.442, 2.309], [0.0, 4.354, 2.309], [-1.539, 1.088, 2.309], [-1.539, 6.531, 3.848], [-3.079, 3.265, 3.848], [-4.618, 6.531, 3.848], [-3.079, 7.619, 3.848], [-1.539, 2.177, 3.848], [0.0, 3.265, 3.848], [-3.075, 4.37, 5.367], [-1.529, 5.445, 5.404], [-6.164, 4.361, 5.368], [-4.626, 5.44, 5.358], [-0.007, 4.34, 5.423], [-1.55, 1.075, 5.4], [-3.099, 7.591, 6.865], [-1.522, 6.567, 6.929], [-3.048, 3.295, 6.893], [1.53, 2.16, 6.903], [-1.556, 2.144, 6.958], [-0.018, 3.228, 6.967], [-4.568, 5.384, 8.339], [-5.97, 4.219, 8.421], [-3.062, 4.384, 8.449], [-0.104, 3.871, 8.773], [-1.579, 1.184, 9.181], [-1.346, 5.966, 9.205], [1.0, 2.001, 10.126], [-2.068, 3.546, 10.322], [2.641, 3.66, 10.643], [-4.393, 3.899, 11.692], [0.252, 3.968, 11.746], [-2.725, 5.965, 11.732], [-1.114, 1.604, 11.859], [-0.421, 6.152, 13.121], [1.121, 1.756, 13.124], [-1.984, 3.814, 13.152], [2.625, 3.834, 13.224], [0.326, 3.898, 14.45], [-2.732, 6.051, 14.448], [-1.203, 1.709, 14.506], [-4.288, 3.893, 14.443], [1.111, 1.714, 15.928], [-1.977, 3.892, 15.936], [2.651, 3.879, 15.936], [-0.441, 6.074, 15.924], [-4.29, 3.896, 17.273], [-1.198, 1.707, 17.274], [-2.737, 6.066, 17.267], [0.332, 3.902, 17.277], [1.128, 1.72, 18.623], [-1.991, 3.9, 18.608], [2.653, 3.881, 18.618], [-0.441, 6.084, 18.615], [-4.306, 3.905, 20.134], [-1.189, 1.709, 20.031], [-2.708, 6.05, 20.128], [0.3, 3.918, 20.11]]}}], "notes_on_the_results": {"notes": ["the search could add or remove atoms at the chemical potentials given, as if from a reservoir, and the interface energy includes what that gained; had the two crystals been their only source, with pure elements left over, the same cells would give 2.12 J/m², or less if those elements reacted in turn"]}, "run_times": ["structure search with the learned potential PET-MAD (114 atoms): 751 s on 16 vCPUs (AMD EPYC).", "r²SCAN relaxation in our DFT code (114 atoms): 207 s on 16 vCPUs (Intel Xeon).", "r²SCAN single point in our DFT code (114 atoms): 363 s on 16 vCPUs (AMD EPYC)."]}